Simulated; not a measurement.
{"formula": "BaIr2In9", "space_group": "P6/mmm", "property": "surface energy and work function", "of": {"face": "(1 0 -1 0)", "terminations": ["2 In, with Ir at 0.97 Å beneath it as cut", "BaIn, with 2 In at 1.60 Å beneath it as cut"]}, "method": {"name": "r²SCAN on a slab", "program": "dft", "known_error": "In our r²SCAN tests, work functions were 0.2 eV too low on average and up to 0.7 (37 faces of 16 crystals), and five elements' mean surface energies within 21% of measurement; compounds' are untested."}, "notes": ["The surface stress is rough: in our test on one face of a metal, it went from 0.8 to 1.9 N/m with the mesh and the thickness.", "The slab's two sides differ, so its energy and stress are their means, and any pair of numbers is in the order of the terminations.", "The slab is bare and stoichiometric. A learned potential (PET-OMat) chose its cut and starting positions, from which r²SCAN relaxed it, with its middle held. A reconstruction may have been missed, and no other thickness was tried.", "The values leave out spin–orbit coupling."], "values": {"mean_surface_energy_J_per_m2": 0.78, "work_function_eV": [3.99, 3.65], "mean_tensile_surface_stress_averaged_over_directions_N_per_m": 0.8, "outer_atoms_move_out_from_slab_middle_A": [{"In": -0.12}, {"In": 0.38, "Ba": -0.61}]}, "structure": {"cell": {"a": 8.92, "c": 4.33}, "sites": [["Ba", "1a", 0, 0, 0], ["Ir", "2c", "1/3", "2/3", 0], ["In", "3f", 0.5, 0, 0], ["In", "6m", 0.2075, 0.415, 0.5]], "relaxed_in": "r²SCAN", "starting_structure": "a measured one from the Crystallography Open Database", "slab": {"atoms": 24, "thickness_A": 15.4, "surface_cell": {"a": 4.33, "b": 8.92, "gamma": 90.0}}}, "ground_state": {"method": "r²SCAN", "program": "dft", "energy_above_hull_meV_per_atom": 0, "magnetic_order": "none"}, "notes_on_the_results": {"notes": ["The cut breaks 15.5 Ba–In (3.87 Å), 15.5 In–In (3.18 to 3.21 Å) and 2.6 Ir–In (2.57 Å) bonds per nm², for the two new faces together.", "Another cut of this face gives 0.77 J/m²."]}, "run_times": {"this_property": ["The learned potential PET-OMat, first guess at the structure, which DFT may not use (12 atoms): 11 s on 4 vCPUs (AMD EPYC).", "The learned potential PET-OMat, screening and relaxations of candidate slabs, 4 runs (at most 112 atoms): from 75 s (1 face) to 6.2 min (9 faces) on 16 vCPUs, summing to 10 min.", "r²SCAN relaxation in a fixed cell, 7 runs (cell with vacuum): from 30 s (36 atoms, 25 k-points, 5 steps) to 3.2 min (48 atoms, 25 k-points, 6 steps) on 16 vCPUs (AMD EPYC), summing to 11 min.", "r²SCAN single point, 11 runs: from 14 s (12 atoms, 735 k-points) to 2.6 min (48 atoms, 49 k-points, cell with vacuum) on 16 vCPUs (AMD EPYC), summing to 10 min.", "Together these used 8.4 vCPU-hours.", "These runs were for 7 cuts of its faces together."]}}